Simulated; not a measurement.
{"formula": "CdInSbSe", "space_group": "R3m", "property": "spin–orbit splittings at the band edges", "method": {"name": "r²SCAN with spin–orbit coupling", "program": "dft", "known_error": "In our tests on 11 semiconductors with no atom heavier than tellurium, r²SCAN's split-off energies were typically 5% under the measured ones (in Carrier and Wei, arXiv:cond-mat/0403409), while its gaps are usually too narrow, and its spin splittings have had only one test against measurement (Sakano et al., arXiv:1205.3005)."}, "notes": ["The bands, and so the gap, were made self-consistent with spin–orbit coupling, with no atom moved.", "The remaining notes are on the crystal's structure and ground state.", "With spin–orbit coupling a gap in r²SCAN+rVV10 is usually too narrow, so it needn't be nearer the real one than the gap without."], "caution": "The crystal's structure or ground state is in some doubt; see the notes after the results.", "values": {"r²SCAN_gap_without_the_coupling_eV": 0.15, "r²SCAN_gap_with_the_coupling_eV": 0.0}, "structure": {"cell": {"a": 4.493, "c": 21.742}, "sites": [["Cd", "3a", 0, 0, 0], ["In", "3a", 0, 0, 0.506], ["Sb", "3a", 0, 0, 0.1282], ["Se", "3a", 0, 0, 0.6278]], "relaxed_in": "r²SCAN+rVV10", "starting_structure": "a guess, made by putting other elements into a structure that a learned potential had relaxed, and scaling its cell"}, "ground_state": {"method": "r²SCAN+rVV10", "program": "dft", "energy_above_hull_meV_per_atom": 35, "magnetic_order": "none"}, "notes_on_the_results": {"notes": ["With the coupling any gap is under 0.05 eV in this functional, so there are no band edges to tell of.", "HSE06 with the coupling keeps a gap, of 0.18 eV.", "The remaining notes are on the crystal's structure and ground state.", "In r²SCAN+rVV10, a gap as narrow as this crystal's is often half the real one, or less."]}, "run_times": {"this_property": ["r²SCAN single point, 2 runs (4 atoms): 6 s (108 k-points) and 10 s (338 k-points) on 4 vCPUs (AMD EPYC).", "r²SCAN single point with band energies, 3 runs (4 atoms, 196 k-points): from 7 s (bands at 3 k-points) to 12 s (bands at 98 k-points) on 4 vCPUs (AMD EPYC), summing to 27 s.", "r²SCAN+SOC single point with band energies (4 atoms, 108 k-points, with a search for the band edges over many further k-points): 11 s on 16 vCPUs (AMD EPYC).", "Together these used 5.8 vCPU-minutes."]}}